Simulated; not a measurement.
{"formula": "In3GaN4", "space_group": "Cm", "property": "core-level shift in X-ray photoemission", "of": {"line": "Ga 2p", "reference": "gallium, in space group 64"}, "method": {"name": "r²SCAN without spin–orbit coupling, with a core electron taken out of one atom in a supercell of 64 atoms, and the valence electrons relaxed (ΔSCF). Our own script subtracts the reference crystal's result", "program": "VASP 6.6.1, with our DFT code and pydefect 0.10.1 for a charged supercell's images", "known_error": "In our tests on 31 lines of mostly covalent crystals with a gap and no oxygen or halogen, it missed the measured shifts by 0.3 eV on average, usually too high, and by about 0.9 in diamond, AlN and ZnS, while in ionic oxides most shifts were about 1 eV too high."}, "notes": ["The hole leaves the supercell charged. The screening part includes a correction of +0.25 eV for its periodic images, with the electrons' permittivity of 8.1 to 8.3 that our DFT code gives in r²SCAN.", "Counted from the valence band's top, as the known error's measurements of such crystals are too, a shift tells as much of that top as of the atom's charge. Counted from the Fermi level, as most spectra are, the line would lie higher by up to that top's real distance from the conduction band. The top is r²SCAN's, whose error differs between kinds of state, so a small shift between two crystals with unlike tops may be the functional's.", "A positive shift is a higher binding energy than the reference's. The initial-state part is from the level's depth in the ground state, and the screening part is positive where the hole is screened less well than in the reference. Satellites, vibrations and surfaces are left out.", "The level's depth is from the crystal's own cell, and the screening part from two runs of the supercell with the same settings, with the hole and without. There the hole's atom is a species of its own, and the others may have softer PAW files.", "The reference was calculated at its measured structure."], "caution": "The crystal's structure or ground state is in some doubt; see the notes after the results.", "values": {"binding_energy_from_the_valence_band_top_eV": 1115.77, "binding_energy_shift_eV": -0.63, "initial_state_part_eV": -1.91, "screening_part_eV": 1.28, "counted_from": "the valence band's top", "reference_counted_from": "the Fermi level"}, "structure": {"cell": {"a": 12.681, "b": 3.449, "c": 5.992, "beta": 117.93}, "sites": [["In", "2a", 0, 0, 0], ["In", "2a", 0.2441, 0, 0.9068], ["In", "2a", 0.4888, 0, 0.4893], ["Ga", "2a", 0.7457, 0, 0.4176], ["N", "2a", 0.1947, 0, 0.2137], ["N", "2a", 0.4337, 0, 0.0975], ["N", "2a", 0.6827, 0, 0.6624], ["N", "2a", 0.9213, 0, 0.5933]], "relaxed_in": "r²SCAN", "starting_structure": "an ordered model of a disordered alloy, made by putting other elements into a structure from the Materials Project or the Crystallography Open Database and relaxing it with the learned potential PET-OMat"}, "ground_state": {"method": "r²SCAN", "program": "our DFT code", "energy_above_hull_meV_per_atom": 47, "magnetic_order": "none"}, "notes_on_the_results": {"notes": ["The remaining notes are on the crystal's structure and ground state.", "Another structure of this formula, one from the Materials Project in space group P6_3mc, lies 26 meV per atom below the crystal.", "In r²SCAN, a gap as narrow as this crystal's is often half the real one, or less."]}, "run_times": {"this_property": ["Our DFT code, r²SCAN DFPT permittivity and Born charges with their ground state (8 atoms, 288 k-points, further k-points of its own for the field's response): 37 s on 16 vCPUs (AMD EPYC).", "pydefect, image-charge correction: 3 s on 4 vCPUs (AMD EPYC).", "Its runs, timed or not, include those on its reference."]}}